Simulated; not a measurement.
{"formula": "Cm(IO3)3", "space_group": "P2_1/c", "property": "orbital make-up of the electronic states", "method": {"name": "r²SCAN, with Löwdin's projections of the states", "program": "our DFT code", "known_error": "In our tests on 61 crystals, our DFT code and VASP agreed within 0.05 eV on a centre and 1 point on a share nine times in ten, but another choice of orbitals often changes a share by 10 to 60% of itself, and typically moves a centre by 0.1 eV, or by 0.3 for an early metal's d and 0.7 for a metal's p."}, "notes": ["Our DFT code projects the states on free atoms' orbitals, made orthogonal by Löwdin's method, and our own script averages over energy, so counts and shares are approximate.", "A shell's centre is the mean energy of the middle 80% of its filled states, over all its element's atoms, and its marks are the means around their 10% and 90% points. Its count includes its share of the bonds, so a formally empty shell has one too.", "What a shell has below the lowest energy that is counted, as in the 2s bands of N, O and F, is left out, so its count can be short.", "Energies are from the valence-band top, and states are counted down to −12 eV. A shell may have gaps between its marks, so its centre is a mean and needn't be a level. Weight in a distant band can pull a mark far out, and the centre too.", "In reality the 5f states of Cm are much changed by spin–orbit coupling and by correlation, which are left out, so their figures are only a rough guide.", "The shares of the highest filled and the lowest empty state are means over any states that are degenerate with them. Those within 0.3 eV can differ, since a flatter band nearby can outweigh that state.", "The rest of the states lies in shells that aren't named, such as most elements' outer s, or in no orbital, as between the atoms. Most metals' empty p shells aren't projected on, so their neighbours' counts and shares take in part of that weight.", "The d shell of Cm is wide enough to take in part of the neighbours' states, so its weight in the filled states can be too high.", "These states are calculated without spin–orbit coupling, which would split I 5p.", "The remaining notes are on the crystal's structure and ground state.", "A real form can lie above another if it is made at high pressure or temperature. DFT can also misrank two forms, as r²SCAN puts rutile above anatase, and hcp Co above bcc.", "Nearly all the compounds of Cm from which the hull is built are copies of like elements' compounds, so a missing competing phase is likelier than usual.", "The gap in r²SCAN is typically 20 to 30% too narrow, by our tests.", "With spin–orbit coupling a gap in r²SCAN is usually too narrow, so it needn't be nearer the real one than the gap without.", "r²SCAN can choose the wrong magnetic order, or give one to a crystal that really has none."], "caution": "The crystal's structure or ground state is in some doubt; see the notes after the results.", "values": {"filled_shells": {"Cm 6d": {"electrons_per_atom": 1.2, "centre_eV": -3.66, "lower_mark_eV": -7.2, "upper_mark_eV": -1.4}, "Cm 5f": {"electrons_per_atom": 7.1, "centre_eV": -0.46, "lower_mark_eV": -1.7, "upper_mark_eV": -0.1}, "I 5p": {"electrons_per_atom": 2.2, "centre_eV": -5.27, "lower_mark_eV": -7.1, "upper_mark_eV": -2.7}, "O 2p": {"electrons_per_atom": 4.9, "centre_eV": -2.53, "lower_mark_eV": -5.7, "upper_mark_eV": -0.9}}, "shares_within_0.3_eV_of_the_valence_band_top_percent": {"Cm 5f": 70, "O 2p": 26, "I 5p": 1, "Cm 6d": 1, "the rest": 2}, "shares_within_0.3_eV_of_the_conduction_band_bottom_percent": {"I 5p": 51, "O 2p": 27, "Cm 6d": 3, "Cm 5f": 3, "the rest": 16}, "shares_of_the_highest_filled_state_percent": {"Cm 5f": 68, "O 2p": 29, "Cm 6d": 1, "I 5p": 1, "the rest": 2}, "shares_of_the_lowest_empty_state_percent": {"I 5p": 52, "O 2p": 25, "Cm 6d": 4, "Cm 5f": 2, "the rest": 17}}, "structure": {"cell": {"a": 7.25, "b": 8.605, "c": 13.542, "beta": 99.9}, "sites": [["Cm", "4e", 0.1753, 0.2442, 0.1444], ["I", "4e", 0.1708, 0.708, 0.1125], ["I", "4e", 0.2685, 0.0196, 0.891], ["I", "4e", 0.3284, 0.5426, 0.8592], ["O", "4e", 0.0229, 0.523, 0.3865], ["O", "4e", 0.0286, 0.1698, 0.4844], ["O", "4e", 0.1469, 0.6885, 0.8257], ["O", "4e", 0.1633, 0.5301, 0.1838], ["O", "4e", 0.238, 0.2063, 0.8269], ["O", "4e", 0.3204, 0.0752, 0.0213], ["O", "4e", 0.3396, 0.0289, 0.2343], ["O", "4e", 0.3604, 0.6649, 0.046], ["O", "4e", 0.4763, 0.1727, 0.6327]], "relaxed_in": "r²SCAN", "starting_structure": "a measured one from the Crystallography Open Database"}, "ground_state": {"method": "r²SCAN", "program": "our DFT code", "energy_above_hull_meV_per_atom": 7, "magnetic_order": "antiferromagnetic", "kind_of_order_is_decided_in_this_method": false}, "notes_on_the_results": {"notes": ["The remaining notes are on the crystal's structure and ground state.", "The crystal lies 7 meV per atom above another structure of this formula, in space group P2_1/c too but with its atoms arranged differently.", "The magnetic order is undecided, since the lowest states are too close to rank with confidence.", "The gap depends on the order: in r²SCAN and on the same k-points, another state, with a net moment of 3.5 μB per formula unit, has a gap that is 0.08 eV narrower.", "The ground state's band edges weren't searched for again with spin–orbit coupling, so its gap with that may be too wide."]}, "run_times": {"this_property": ["Our DFT code, r²SCAN single point with density of states (52 atoms, 36 k-points, 280-point k-mesh for the density of states, spin-polarised): 21 min on 16 vCPUs (Intel Xeon)."]}}